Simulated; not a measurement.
{"formula": "Ca2Ag17", "space_group": "R-3m", "property": "relaxed structure and formation energy", "method": {"name": "r²SCAN", "program": "dft", "known_error": "On alloys and other crystals with few anions or none in our tests, it missed measured formation enthalpies by 0.05 eV per atom and volumes by 1.5% on average. Its competing phases and elements may have used any of our builds. Put on one zero, their energies agreed within 0.13 meV per atom in nine of ten, but about one magnetic run in fifty ended in another state."}, "notes": ["A learned potential took the relaxation's first steps, and DFT finished it. No distortion of lower symmetry was looked for, except any that an order of spins or orbitals brings, so the crystal may be unstable against one.", "The hull is built from a list of measured and predicted phases of these elements, in the same method. Most of those were relaxed by a learned potential and then loosely by DFT, which in a few left the potential's cell as it was.", "In our tests the cohesive energies of 22 transition metals missed by 0.4 eV per atom on average, and a compound carries its elements' errors in proportion.", "The states at the Fermi level are averaged over about 0.1 eV.", "A label such as Ag1 counts that element's sites, in the structure's order.", "The formation energy is relative to fcc Ca and fcc Ag.", "Our list of phases has no other structure of this formula, so none was compared."], "structure": {"cell": {"a": 9.553, "c": 14.081}, "sites": [["Ca", "6c", 0, 0, 0.3403], ["Ag", "6c", 0, 0, 0.099], ["Ag", "9d", 0.5, 0, 0.5], ["Ag", "18f", 0.3021, 0, 0], ["Ag", "18h", 0.1656, 0.8344, 0.4858]], "relaxed_in": "r²SCAN", "before_relaxation": {"source": "a calculated one from the Alexandria database", "space_group": "R-3m", "cell": {"a": 9.623, "c": 14.346}, "sites": [["Ca", "6c", 0, 0, 0.3386], ["Ag", "6c", 0, 0, 0.0983], ["Ag", "9d", 0.5, 0, 0.5], ["Ag", "18f", 0.303, 0, 0], ["Ag", "18h", 0.1655, 0.8345, 0.4856]]}}, "values": {"formation_energy_eV_per_atom": -0.085, "energy_above_hull_meV_per_atom": 18, "cohesive_energy_eV_per_atom": 2.87, "band_gap_eV": 0.0, "states_at_fermi_level_per_eV_per_atom": 0.27, "unenhanced_sommerfeld_coefficient_mJ_per_K2_per_mol_of_atoms": 0.63, "density_g_per_cm3": 8.57, "volume_Å3_per_atom": 19.53, "magnetic_order": "none", "dimensions_of_bonding": 3, "is_polar": false, "nearest_neighbours_Å": {"Ag–Ag": 2.77, "Ca–Ag": 3.35}, "neighbours": {"Ca": "19 Ag at 3.35 to 3.69 Å", "Ag1": "13 Ag at 2.79 to 3.20 Å and 1 Ca at 3.40 Å", "Ag2": "10 Ag (8 at 2.77 and 2 at 2.92 Å) and 2 Ca at 3.69 Å [icosahedron]", "Ag3": "10 Ag at 2.77 to 3.20 Å and 2 Ca at 3.35 Å", "Ag4": "9 Ag at 2.77 to 3.01 Å and 3 Ca (1 at 3.42, 1 at 3.57 and 1 at 3.67 Å) [distorted icosahedron]"}, "lowest_mixture_of_other_formulas": [{"formula": "Ag", "share_of_atoms": 0.526}, {"formula": "Ca2Ag7", "space_group": "Cmcm", "share_of_atoms": 0.474, "formation_energy_eV_per_atom": -0.218, "structure_is_from": "the Materials Project"}], "energy_above_that_mixture_meV_per_atom": 18}, "notes_on_the_results": {"notes": ["The relaxed crystal is itself among the listed phases, one from Alexandria.", "No lower state came from starting with parallel spins."]}, "run_times": {"relaxation_and_ground_state": ["The learned potential PET-MAD, first guess at the structure, which DFT may not use (19 atoms): 12 s on 4 vCPUs (AMD EPYC).", "r²SCAN single point, 5 runs (19 atoms): from 11 s (32 k-points, spin-polarised) to 35 s (256 k-points) on 4 vCPUs, summing to 1.9 min.", "r²SCAN relaxation (19 atoms, 108 k-points, 5 steps): 18 s on 4 vCPUs (AMD EPYC 9R45).", "r²SCAN relaxation (19 atoms, 256 k-points, 5 steps): 46 s on 16 vCPUs (AMD EPYC).", "r²SCAN single point with band energies (19 atoms, 112 k-points, bands at 101 k-points): 19 s on 16 vCPUs (AMD EPYC).", "Together these used 27 vCPU-minutes."]}}